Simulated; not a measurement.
{"formula": "La4O4Se3", "space_group": "Amm2", "property": "orbital make-up of the electronic states", "method": {"name": "r²SCAN, with Löwdin's projections of the states", "program": "our DFT code", "known_error": "In our tests on 61 crystals, our DFT code and VASP agreed within 0.05 eV on a centre and 1 point on a share nine times in ten, but another choice of orbitals often changes a share by 10 to 60% of itself, and typically moves a centre by 0.1 eV, or by 0.3 for an early metal's d and 0.7 for a metal's p."}, "notes": ["Our DFT code projects the states on free atoms' orbitals, made orthogonal by Löwdin's method, and our own script averages over energy, so counts and shares are approximate.", "A shell's centre is the mean energy of the middle 80% of its filled states, over all its element's atoms, and its marks are the means around their 10% and 90% points. Its count includes its share of the bonds, so a formally empty shell has one too.", "What a shell has below the lowest energy that is counted, as in the 2s bands of N, O and F, is left out, so its count can be short.", "Energies are from the valence-band top, and states are counted down to −12 eV. A shell may have gaps between its marks, so its centre is a mean and needn't be a level. Weight in a distant band can pull a mark far out, and the centre too.", "The shares of the highest filled and the lowest empty state are means over any states that are degenerate with them. Those within 0.3 eV can differ, since a flatter band nearby can outweigh that state.", "The rest of the states lies in shells that aren't named, such as most elements' outer s, or in no orbital, as between the atoms. Most metals' empty p shells aren't projected on, so their neighbours' counts and shares take in part of that weight.", "The d shell of La is wide enough to take in part of the neighbours' states, so its weight in the filled states can be too high.", "The f shell of La is empty in the free atom, so its count is mixed in from other states, and its weight in the filled states depends much on the projection.", "r²SCAN puts the empty f levels of La too low, so their share of the lowest empty states can be too high.", "These states are calculated without spin–orbit coupling, which would split Se 4p.", "The remaining notes are on the crystal's structure and ground state.", "The gap in r²SCAN is typically 20 to 30% too narrow, by our tests."], "values": {"filled_shells": {"La 5d": {"electrons_per_atom": 1.3, "centre_eV": -3.0, "lower_mark_eV": -4.9, "upper_mark_eV": -1.4}, "La 4f": {"electrons_per_atom": 0.2, "centre_eV": -2.23, "lower_mark_eV": -3.4, "upper_mark_eV": -0.8}, "O 2p": {"electrons_per_atom": 4.7, "centre_eV": -2.83, "lower_mark_eV": -3.6, "upper_mark_eV": -1.8}, "Se 4p": {"electrons_per_atom": 4.5, "centre_eV": -1.92, "lower_mark_eV": -4.0, "upper_mark_eV": -0.5}}, "shares_within_0.3_eV_of_the_valence_band_top_percent": {"Se 4p": 83, "La 5d": 7, "O 2p": 3, "La 4f": 3, "the rest": 5}, "shares_within_0.3_eV_of_the_conduction_band_bottom_percent": {"Se 4p": 72, "La 5d": 9, "La 4f": 6, "O 2p": 1, "the rest": 12}, "shares_of_the_highest_filled_state_percent": {"Se 4p": 82, "La 5d": 6, "O 2p": 4, "La 4f": 2, "the rest": 6}, "shares_of_the_lowest_empty_state_percent": {"Se 4p": 69, "La 5d": 10, "La 4f": 5, "O 2p": 1, "the rest": 16}}, "structure": {"cell": {"a": 8.571, "b": 4.107, "c": 13.245}, "sites": [["La", "2a", 0, 0, 0], ["La", "2b", 0.5, 0, 0.0174], ["La", "4c", 0.2368, 0, 0.6844], ["O", "2a", 0, 0, 0.5864], ["O", "2b", 0.5, 0, 0.6148], ["O", "4c", 0.244, 0, 0.0892], ["Se", "2a", 0, 0, 0.3106], ["Se", "4c", 0.3548, 0, 0.3569]], "relaxed_in": "r²SCAN", "starting_structure": "a measured one from the Crystallography Open Database"}, "ground_state": {"method": "r²SCAN", "program": "our DFT code", "energy_above_hull_meV_per_atom": 0, "magnetic_order": "none"}, "run_times": {"this_property": ["Our DFT code, r²SCAN single point with density of states (11 atoms, 147 k-points, 1,372-point k-mesh for the density of states): 34 s on 16 vCPUs (AMD EPYC)."]}}